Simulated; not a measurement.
{"formula": "NaMgCrF6", "space_group": "P-31c", "property": "effective masses", "method": {"name": "r²SCAN+U without spin–orbit coupling or phonons, as the bare bands' conductivity masses, averaged over each edge's carriers at 300 K", "program": "The DFT code and BoltzTraP2 26.3.1"}, "notes": ["A carrier's mass is the harmonic mean over directions.", "The distance to the next band is the least at one k-point, among the states within 0.1 eV of the edge.", "A density-of-states mass is that of one band with both spins which would hold as many carriers.", "The moments are held in their order, which a real crystal may have lost at 300 K. Another order, even of nearly the same energy, can halve or double a heavy mass.", "Values are capped at 50 mₑ. A heavier mass is only rough, and the interpolation's noise can make it far too light.", "These masses can depend strongly on the U, and with the same U two codes differed by a quarter in one of our tests. Real carriers in such a crystal may hop as small polarons, which are left out.", "Coordinates of k are in the reciprocal axes of the conventional cell.", "The remaining notes are on the crystal's structure and ground state.", "In our tests on five chlorides and bromides, the gap in r²SCAN with a U was up to 1.5 eV too narrow. We have tested no fluoride, whose gap may be several eV too narrow.", "r²SCAN+U can choose the wrong magnetic order, or give one to a crystal that really has none."], "caution": "Some of these results are doubtful; see the notes after them.", "structure": {"cell": {"a": 5.167, "c": 9.629}, "sites": [["Na", "2b", 0, 0, 0], ["Mg", "2c", "1/3", "2/3", 0.25], ["Cr", "2d", "2/3", "1/3", 0.25], ["F", "12i", 0.0106, 0.3668, 0.6422]], "relaxed_in": "r²SCAN+U (U = 1 eV on Cr)", "starting_structure": "a calculated one from the Alexandria database"}, "values": {"electron_mass_mₑ": 37, "electron_masses_by_direction_mₑ": {"in the ab plane": 29, "along c": "over 50"}, "electron_density_of_states_mass_mₑ": 26, "effective_density_of_conduction_states_at_300_K_per_cm3": 3.3e+21, "conduction_bottom_at": "M", "distance_to_the_next_conduction_band_of_its_spin_eV": 0.0, "distance_to_the_conduction_bottom_of_the_other_spin_eV": 0.81, "hole_mass_mₑ": 35, "hole_masses_by_direction_mₑ": {"in the ab plane": 34, "along c": 38}, "hole_density_of_states_mass_mₑ": 26, "effective_density_of_valence_states_at_300_K_per_cm3": 3.3e+21, "valence_top_at": "near k = (0.5, 0, 0.27)", "distance_to_the_next_valence_band_of_its_spin_eV": 0.0, "distance_to_the_valence_top_of_the_other_spin_eV": 2.26}, "ground_state": {"method": "r²SCAN+U", "program": "dft", "energy_above_hull_meV_per_atom": 7, "magnetic_order": "ferromagnetic", "kind_of_order_is_decided_in_this_method": false}, "notes_on_the_results": {"notes": ["The conduction band comes within 0.02 eV of its bottom at a point near k = (0.5, 0, 0.27) too.", "Electrons, whose edge lies at M: 28.9 mₑ in the ab plane and 87 along c, with a harmonic mean of 37.1. Their band comes within 0.02 eV of that edge at a point near k = (0.5, 0, 0.27), where the gap counts as direct. Their density-of-states mass, that of one band with both spins which would hold as many carriers as all their valleys do, is 25.7 mₑ. At the edge's own wavevector, the next band of its spin lies 0.05 eV higher. Among the states within 0.1 eV of the edge, that vertical distance falls to zero. The other spin's edge lies about 0.81 eV higher.", "A check of the slopes at some points suggests that the interpolation makes the holes about 13% too heavy.", "The remaining notes are on the crystal's structure and ground state.", "The magnetic order is undecided, since the lowest states are too close to rank with confidence."], "on_the_method": {"known_error": "We have no test on magnets or on bands as narrow as its electrons' and holes', whose masses depend strongly on the functional and the U, and whose real carriers often hop as small polarons."}}, "run_times": {"this_property": ["r²SCAN+U single point with band energies, 5 runs (18 atoms, 196 k-points, spin-polarised): from 7 s (bands at 2 k-points) to 46 s (bands at 320 k-points) on 16 vCPUs (Intel Xeon), summing to 1.7 min.", "BoltzTraP2, band interpolation and Boltzmann transport (18 atoms, 10 bands, 40 irreducible k-points): 6 s on 4 vCPUs (Intel Xeon).", "Together these used 27 vCPU-minutes."]}}